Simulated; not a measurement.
{"formula": "Mo3Cr3Ge2", "space_group": "Pmm2", "property": "electric field gradients and quadrupole couplings", "method": {"name": "r²SCAN", "program": "dft", "known_error": "In our tests on 74 crystals, none a known magnet or with a U, 83 quadrupole couplings lay typically 10% from the measured ones, but small ones can be far off, and in four salts with nearly degenerate d orbitals Fe's Mössbauer splittings were mostly 1.6 to 3 times too large."}, "notes": ["The gradients are for atoms at rest. Vzz is the tensor's principal value of largest size. A coupling is the size of eQVzz/h, for the isotope's tabulated quadrupole moment Q (Stone, IAEA, INDC(NDS)-0833, 2021). A site's number counts its element's sites in the structure's order.", "The remaining notes are on the crystal's structure and ground state.", "r²SCAN puts the magnetic metals Cr, Fe and Co too low in energy beside many of their compounds, so one that has been made can seem unstable, most of all where that element is among its competing phases.", "r²SCAN can give a metal moments that are too large, or that the real one lacks, and can choose the wrong order."], "caution": "Some of these results are doubtful; see the notes after them.", "structure": {"cell": {"a": 4.759, "b": 4.916, "c": 4.811}, "sites": [["Mo", "1a", 0, 0, 0], ["Mo", "2h", 0.5, 0.2514, 0.2447], ["Cr", "1a", 0, 0, 0.5056], ["Cr", "2f", 0.248, 0.5, 0.7485], ["Ge", "1b", 0, 0.5, 0.2526], ["Ge", "1c", 0.5, 0, 0.7388]], "relaxed_in": "r²SCAN", "starting_structure": "a calculated one from the Open Quantum Materials Database"}, "values": {"sites": {"Mo1": {"Vzz_1e21_V_per_m2": -5.5, "asymmetry": 0.85, "isotope": "95Mo", "quadrupole_coupling_size_MHz": 2.93, "highest_NQR_line_MHz": 0.794}, "Mo2": {"Vzz_1e21_V_per_m2": -3.3, "asymmetry": 0.71, "isotope": "95Mo", "quadrupole_coupling_size_MHz": 1.75, "highest_NQR_line_MHz": 0.487}, "Cr1": {"Vzz_1e21_V_per_m2": 1.52, "asymmetry": 0.87, "Vzz_axis": "along b", "isotope": "53Cr", "quadrupole_coupling_size_MHz": 5.51, "highest_NQR_line_MHz": 3.08}, "Cr2": {"Vzz_1e21_V_per_m2": 1.8, "asymmetry": 0.75, "isotope": "53Cr", "quadrupole_coupling_size_MHz": 6.55, "highest_NQR_line_MHz": 3.57}, "Ge1": {"Vzz_1e21_V_per_m2": -4.11, "asymmetry": 0.73, "isotope": "73Ge", "quadrupole_coupling_size_MHz": 19.5, "highest_NQR_line_MHz": 3.11}, "Ge2": {"Vzz_1e21_V_per_m2": 4.25, "asymmetry": 0.53, "isotope": "73Ge", "quadrupole_coupling_size_MHz": 20.1, "highest_NQR_line_MHz": 3.28}}}, "ground_state": {"method": "r²SCAN", "program": "dft", "energy_above_hull_meV_per_atom": 75, "magnetic_order": "ferrimagnetic", "kind_of_order_is_decided_in_this_method": false}, "notes_on_the_results": {"notes": ["By Löwdin's projections, Cr1's d orbitals hold 5.19 electrons, and dxy + dx²−y² − (dxz + dyz)/2 − dz² is +0.01, with z along the axis of Vzz; Cr2's d orbitals hold 5.09 electrons, and dxy + dx²−y² − (dxz + dyz)/2 − dz² is +0.02, with z along the axis of Vzz. These counts move charge from anions to cations, so they compare only between sites with like neighbours, and to about 0.03 electron. A positive imbalance makes Vzz more positive, but uneven p orbitals, which aren't counted, often outweigh it.", "At Mo1, Mo2, Ge1 and Ge2, a coarser mesh of k-points may change the gradient by up to a quarter, or by 0.04 × 10²¹ V/m² where it is small.", "The gradients are those of the magnetic state, whose order, uneven filling of the orbitals or slight distortion can give a site a gradient or an asymmetry that the structure's symmetry forbids. Where it makes a site's atoms differ, the largest is given. Vzz runs from −1.33 to +1.80 at Cr2. An NQR line leaves out the hyperfine field of that order, which would split it.", "Where the asymmetry is near 1, Vzz's sign and axis say little.", "The remaining notes are on the crystal's structure and ground state.", "The magnetic order is undecided, since most of the net moment is that of Cr spins, alone or in chains or layers, on which the other spins' couplings largely cancel, and no order was obtained that differs only in that these alternate.", "In its magnetic order, a distortion shifts atoms by up to 0.02 Å, which is averaged out in the structure that is given."]}, "run_times": {"this_property": ["r²SCAN single point with electric field gradients, 2 runs (8 atoms, spin-polarised): 2.2 min (1,638 k-points) and 5.4 min (3,456 k-points) on 16 vCPUs (AMD EPYC).", "r²SCAN single point (8 atoms, 770 k-points, spin-polarised): 1.7 min on 16 vCPUs (AMD EPYC).", "Together these used 2.5 vCPU-hours."]}}